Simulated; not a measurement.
{"formula": "CH3I", "space_group": "Pnma", "property": "Bader charges", "method": {"name": "r²SCAN+rVV10, with Bader's analysis of the density", "program": "our DFT code", "known_error": "In our tests on over 100 crystals, our DFT code's and VASP's mean charges of an element differed by 0.01 e in the median, and by about 0.3 e at most, in perchlorates, where our DFT code's match a calculation with all the electrons."}, "notes": ["A Bader charge is not an oxidation state: in a salt it's usually smaller, and in an alloy it also counts how the atoms share the space.", "Our own script averages the atoms' charges, and gives any maximum of the density on a bond between two like atoms of a non-metal or metalloid to those atoms.", "The values leave out spin–orbit coupling.", "The remaining notes are on the crystal's structure and ground state.", "In a crystal of molecules, the gap in r²SCAN+rVV10 was typically 35 to 45% narrower than by G₀W₀ in our tests.", "With spin–orbit coupling a gap in r²SCAN+rVV10 is usually too narrow, so it needn't be nearer the real one than the gap without."], "structure": {"cell": {"a": 4.478, "b": 6.838, "c": 9.814}, "sites": [["C", "4c", 0.1415, 0.25, 0.1076], ["H", "4c", 0.4008, 0.25, 0.4058], ["H", "8d", 0.2192, 0.1178, 0.1577], ["I", "4c", 0.3333, 0.25, 0.907]], "relaxed_in": "r²SCAN+rVV10", "starting_structure": "a calculated one from the Materials Project"}, "values": {"mean_charges_e": {"C": -0.24, "H": 0.08, "I": 0.01}, "mean_basin_volumes_Å3": {"C": 12.0, "H": 6.5, "I": 43.6}}, "ground_state": {"method": "r²SCAN+rVV10", "program": "our DFT code", "energy_above_hull_meV_per_atom": 83, "magnetic_order": "none"}, "run_times": {"this_property": ["Our DFT code, r²SCAN+rVV10 single point with Bader charges (20 atoms, 120 k-points): 8 s on 16 vCPUs (AMD EPYC)."]}}